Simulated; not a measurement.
{"formula": "P2S3", "space_group": "P2_1/c", "property": "spin–orbit splittings at the band edges", "method": {"name": "r²SCAN with spin–orbit coupling", "program": "dft", "known_error": "In our tests on 11 semiconductors with no atom heavier than tellurium, r²SCAN's split-off energies were typically 5% under the measured ones (in Carrier and Wei, arXiv:cond-mat/0403409), while its gaps are usually too narrow, and its spin splittings have had only one test against measurement (Sakano et al., arXiv:1205.3005)."}, "notes": ["The bands, and so the gap, were made self-consistent with spin–orbit coupling, with no atom moved.", "The crystal has an inversion, which with time reversal keeps every level twofold, so no band's spins are split.", "Coordinates of k are in the reciprocal axes of the conventional cell.", "The remaining notes are on the crystal's structure and ground state.", "A crystal with this formula and space group has been made, but this one began from another, predicted structure, and needn't have the same arrangement of atoms.", "The gap in r²SCAN+rVV10 is typically 20 to 30% too narrow, by our tests."], "values": {"r²SCAN_gap_without_the_coupling_eV": 2.45, "r²SCAN_gap_with_the_coupling_eV": 2.45, "valence_top_at": "near k = (0.33, 0, 0.08)", "conduction_bottom_at": "near k = (0, 0, 0.21)", "valence_spin_splitting_meV": 0, "valence_spin_splitting_coefficient_α_eV_Å": 0, "conduction_spin_splitting_meV": 0, "conduction_spin_splitting_coefficient_α_eV_Å": 0}, "structure": {"cell": {"a": 4.373, "b": 9.608, "c": 11.587, "beta": 111.59}, "sites": [["P", "4e", 0.1093, 0.1834, 0.4851], ["P", "4e", 0.3926, 0.1978, 0.7704], ["S", "4e", 0.1519, 0.6313, 0.597], ["S", "4e", 0.2947, 0.1126, 0.3492], ["S", "4e", 0.5112, 0.2096, 0.1237]], "relaxed_in": "r²SCAN+rVV10", "starting_structure": "a calculated one from the Alexandria database"}, "ground_state": {"method": "r²SCAN+rVV10", "program": "dft", "energy_above_hull_meV_per_atom": 26, "magnetic_order": "none"}, "notes_on_the_results": {"notes": ["Without the coupling, neither edge is a threefold level that lies clear of the other bands, so no split-off energy is given.", "The remaining notes are on the crystal's structure and ground state.", "Another structure of this formula, one from the Materials Project in space group P2_1/c too, made of separate P₄S₆ molecules, lies 16 meV per atom below the crystal."]}, "run_times": {"this_property": ["r²SCAN single point (20 atoms, 24 k-points): 8 s on 4 vCPUs (AMD EPYC).", "r²SCAN single point (20 atoms, 84 k-points): 7 s on 16 vCPUs (AMD EPYC).", "r²SCAN single point with band energies, 3 runs (20 atoms, 24 k-points): from 9 s (bands at 38 k-points) to 11 s (bands at 64 k-points) on 16 vCPUs (AMD EPYC), summing to 30 s.", "r²SCAN+SOC single point with band energies (20 atoms, 24 k-points, with a search for the band edges over many further k-points): 16 s on 16 vCPUs (AMD EPYC).", "Together these used 15 vCPU-minutes."]}}